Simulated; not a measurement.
{"formula": "MgPdO3", "space_group": "R3c", "property": "surface energy and band edges", "of": {"face": "(1 0 -1 1)", "terminations": ["half a plane of O, with Mg at 0.41 Å, O at 0.79 Å and O at 1.22 Å beneath it as cut", "half a plane of O, with Pd at 0.44 Å, O at 0.89 Å and O at 1.32 Å beneath it as cut"]}, "method": {"name": "r²SCAN on a slab", "program": "dft"}, "notes": ["The cut leaves half of one plane on each side, and a face that ends in a whole plane can have very different values.", "The cut breaks 12.2 Mg–O (2.01 to 2.11 Å) and 12.2 Pd–O (2.01 to 2.03 Å) bonds per nm², for the two new faces together.", "The slab's two sides differ, so its energy and stress are their means, and any pair of numbers is in the order of the terminations.", "The slab is bare and stoichiometric. A learned potential (PET-OMat) chose its cut."], "caution": "Some of these results are doubtful; see the notes after them.", "values": {"mean_surface_energy_J_per_m2": null, "ionisation_energy_eV": null, "electron_affinity_eV": null}, "structure": {"cell": {"a": 5.121, "c": 13.665}, "sites": [["Mg", "6a", 0, 0, 0], ["Pd", "6a", 0, 0, 0.2026], ["O", "18b", 0.0372, 0.3626, 0.2724]], "relaxed_in": "r²SCAN", "starting_structure": "a calculated one from the Open Quantum Materials Database", "slab": {"atoms": 100, "thickness_A": 21.1, "surface_cell": {"a": 5.43, "b": 9.05, "gamma": 93.8}}}, "ground_state": {"method": "r²SCAN", "program": "dft", "energy_above_hull_meV_per_atom": 33, "magnetic_order": "none"}, "notes_on_the_results": {"notes": ["As cut, the slab has an electric field inside, from a polar cut or from charge that passes between its sides, and it wasn't relaxed. Another termination of this face needn't have one. Such a field tilts a slab's levels, and makes its energy depend on its thickness. So its figures are unreliable, and none is given as a value.", "The remaining notes are on the crystal's structure and ground state.", "In our tests on compounds of Rh, Ir, Pd, Pt or Au with oxygen or a halogen, so narrow a gap in r²SCAN was typically 45 to 65% narrower than HSE06's, which may itself be too wide."], "on_the_method": {"known_error": "None applies, since it gives no value."}}, "run_times": {"this_property": ["The learned potential PET-OMat, first guess at the structure, which DFT may not use (10 atoms): 11 s on 4 vCPUs (Intel Xeon).", "The learned potential PET-OMat, screening and relaxations of candidate slabs, 5 runs (at most 128 atoms): from 64 s (1 face) to 8.1 min (13 faces) on 16 vCPUs (AMD EPYC), summing to 15 min.", "r²SCAN single point, 28 runs: from 12 s (30 atoms, 16 k-points, cell with vacuum) to 5.9 min (100 atoms, 60 k-points, cell with vacuum) on 16 vCPUs (AMD EPYC), summing to 35 min.", "r²SCAN single point, 7 runs: from 7 s (10 atoms, 108 k-points) to 47 s (40 atoms, 12 k-points, cell with vacuum) on 4 vCPUs (AMD EPYC), summing to 2.4 min.", "r²SCAN relaxation in a fixed cell, 11 runs (cell with vacuum): from 21 s (30 atoms, 12 k-points, 6 steps) to 2.3 min (60 atoms, 40 k-points, 6 steps) on 16 vCPUs (AMD EPYC), summing to 12 min.", "HSE06 single point with band energies (10 atoms, 196 k-points, bands at 1 k-point): 26 s on 16 vCPUs (AMD EPYC).", "r²SCAN single point with band energies, 2 runs (10 atoms, bands at 1 k-point): 6 s (4×4×4 k-mesh) and 7 s (196 k-points) on 4 vCPUs (AMD EPYC).", "r²SCAN single point with band energies, 2 runs (cell with vacuum): 72 s (60 atoms, 24 k-points, bands at 29 k-points) and 3.0 min (50 atoms, 110 k-points, bands at 38 k-points) on 16 vCPUs (AMD EPYC).", "HSE06 single point, 4 runs (cell with vacuum): from 69 s (30 atoms, 16 k-points) to 2.6 min (40 atoms, 12 k-points) on 16 vCPUs (AMD EPYC), summing to 7.0 min.", "Together these used 20 vCPU-hours.", "These runs were for 7 cuts of its faces together."]}}